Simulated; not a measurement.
{"formula": "VMnFe", "space_group": "P3m1", "property": "electric field gradients and quadrupole couplings", "method": {"name": "r²SCAN", "program": "dft", "known_error": "In our tests on 74 crystals, none a known magnet or with a U, 83 quadrupole couplings lay typically 10% from the measured ones, but small ones can be far off, and in four salts with nearly degenerate d orbitals Fe's Mössbauer splittings were mostly 1.6 to 3 times too large."}, "notes": ["The gradients are for atoms at rest. Vzz is the tensor's principal value of largest size. A coupling is the size of eQVzz/h, for the isotope's tabulated quadrupole moment Q (Stone, IAEA, INDC(NDS)-0833, 2021). A site's number counts its element's sites in the structure's order.", "The gradients are those of the magnetic state, whose order, uneven filling of the orbitals or slight distortion can give a site a gradient or an asymmetry that the structure's symmetry forbids. Where it makes a site's atoms differ, the largest is given. An NQR line leaves out the hyperfine field of that order, which would split it.", "The remaining notes are on the crystal's structure and ground state.", "r²SCAN puts the magnetic metals Cr, Fe and Co too low in energy beside many of their compounds, so one that has been made can seem unstable, most of all where that element is among its competing phases.", "r²SCAN can give a metal moments that are too large, or that the real one lacks, and can choose the wrong order.", "r²SCAN's large moments on V made several metals' volumes over 5% too large in our tests."], "structure": {"cell": {"a": 4.131, "c": 5.072}, "sites": [["V", "1a", 0, 0, 0], ["V", "1b", "1/3", "2/3", 0.3561], ["Mn", "1a", 0, 0, 0.507], ["Mn", "1c", "2/3", "1/3", 0.1838], ["Fe", "1b", "1/3", "2/3", 0.8441], ["Fe", "1c", "2/3", "1/3", 0.6854]], "relaxed_in": "r²SCAN", "starting_structure": "a calculated one from the Alexandria database"}, "values": {"sites": {"V1": {"Vzz_1e21_V_per_m2": 0.35, "asymmetry": 0.0, "Vzz_axis": "along c (towards a neighbouring Mn)", "isotope": "51V", "quadrupole_coupling_size_MHz": 0.438, "highest_NQR_line_MHz": 0.094}, "V2": {"Vzz_1e21_V_per_m2": 0.62, "asymmetry": 0.0, "Vzz_axis": "along c (towards a neighbouring Fe)", "isotope": "51V", "quadrupole_coupling_size_MHz": 0.779, "highest_NQR_line_MHz": 0.167}, "Mn1": {"Vzz_1e21_V_per_m2": 2.24, "asymmetry": 0.0, "isotope": "55Mn", "quadrupole_coupling_size_MHz": 17.9, "highest_NQR_line_MHz": 5.37}, "Mn2": {"Vzz_1e21_V_per_m2": -3.22, "asymmetry": 0.0, "isotope": "55Mn", "quadrupole_coupling_size_MHz": 25.7, "highest_NQR_line_MHz": 7.71}, "Fe1": {"Vzz_1e21_V_per_m2": 2.17, "asymmetry": 0.0}, "Fe2": {"Vzz_1e21_V_per_m2": -0.58, "asymmetry": 0.0}}}, "ground_state": {"method": "r²SCAN", "program": "dft", "energy_above_hull_meV_per_atom": 42, "magnetic_order": "ferrimagnetic"}, "notes_on_the_results": {"notes": ["By Löwdin's projections, V1's d orbitals hold 3.93 electrons, and dxy + dx²−y² − (dxz + dyz)/2 − dz² is −0.03, with z along the axis of Vzz; V2's d orbitals hold 3.94 electrons, and dxy + dx²−y² − (dxz + dyz)/2 − dz² is +0.06, with z along the axis of Vzz. These counts move charge from anions to cations, so they compare only between sites with like neighbours, and to about 0.03 electron. A positive imbalance makes Vzz more positive, but uneven p orbitals, which aren't counted, often outweigh it.", "At Mn1, Mn2, Fe1 and Fe2, a coarser mesh of k-points may change the gradient by up to a quarter, or by 0.04 × 10²¹ V/m² where it is small."]}, "run_times": {"this_property": ["r²SCAN single point with electric field gradients, 2 runs (6 atoms, spin-polarised): 52 s (3,159 k-points) and 1.7 min (6,174 k-points) on 16 vCPUs (AMD EPYC).", "r²SCAN single point (6 atoms, 1,152 k-points, spin-polarised): 86 s on 4 vCPUs (AMD EPYC).", "Together these used 46 vCPU-minutes."]}}